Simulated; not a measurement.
{"material": "amorphous SiO₂/largely crystalline HfO₂ with an oxide layer of 75% Ho and 25% Ge", "family": "dipole layers between amorphous silica and largely crystalline hafnia", "design": {"dopant": "Ho", "codopant": "Ge", "share": 25}, "added_cations_1e14_per_cm2": {"Ge": 1.81, "Ho": 5.44}, "method": "Learned potentials made this structure. NEP89 quenched the two films, and PET-MAD relaxed them, and then, with every mass set to 25 u, melted the middle of the stack at 5000 K, held it at 3200 K for 4.5 ps, cooled it to 1400 K in 9 ps and then to 100 K, and relaxed it. r²SCAN in our DFT code at 500 eV (PAW, Γ point, dipole correction) then relaxed it for up to 12 steps, towards 0.12 eV/Å. Atoms tagged 0 stayed where the potentials put them, and those tagged 2 moved as one body. The undoped stacks' and crystalline oxides' values were calculated beforehand in our DFT code, with the same PAW files. A threshold shift is the vacuum step of a blank, which is the same stack with a layer of HfO₂, less this stack's. The learned potential is poor for open 4f shells, so it melted Y in place of Ho, and only the DFT relaxation tells the two apart. There Ho is trivalent, with its 4f electrons held in the core, so their levels are left out of the gap.", "check_against_measurements": "This method missed its check: for six elements, differences between mean shifts were 0.32 V off, where 0.25 was allowed and predicting no change gives 0.44. That supports a large change's direction, and not its size. The other quantities are unchecked. No measured shift was compared for Ge. No measured shift was compared for Ho.", "limits": "There is no silicon channel, gate metal or fixed charge, and the layer was put at the interface by hand. The potentials have no explicit long-range electrostatics. PET-MAD's energies favour large dipoles more than r²SCAN's do, so it probably exaggerates differences between layers. The slab's free faces can set its gap. The melt's height is fixed by an assumed volume for each oxide, which the added thickness mostly repeats.", "note": "This is one small glass. Its step scatters from glass to glass by 0.6 to 1.2 V, depending on the layer, so only the mean of many is a prediction. A state's shares are as our DFT code divides it among the atoms, and another division would give other shares.", "caution": "Some of these results are doubtful; see the notes after them.", "zero_of_the_shifts": "The blank only adds HfO₂ to HfO₂, which should shift nothing, yet its vacuum step lies 0.26 ± 0.05 V from that of the stack with no layer, for an unknown cause. So the zero of these shifts is unsure by about that much, and those from the blank were mostly more negative than the measured ones.", "threshold_shift_of_all_cells_V": {"mean": -0.332, "standard_error": 0.077, "cells": 127, "mean_from_the_stack_with_no_layer": -0.067}, "r2SCAN": {"vacuum_step_hafnia_less_silica_eV": -1.261, "slab_gap_eV": 4.368, "highest_filled_state_shares": {"O": 0.95, "Si": 0.0, "Hf": 0.03, "Ho": 0.02, "Ge": 0.0}, "lowest_empty_state_shares": {"O": 0.39, "Si": 0.0, "Hf": 0.61, "Ho": 0.0, "Ge": 0.0}, "threshold_shift_V": -0.663, "largest_force_left_eV_per_angstrom": 0.406, "dopants": {"Ge": {"effective_coordination_number": 3.91, "oxygen_bond_angstrom": 1.761, "share_of_its_oxygens_on_Si": 0.0, "share_of_its_oxygens_on_Hf": 0.75}, "Ho": {"effective_coordination_number": 5.49, "oxygen_bond_angstrom": 2.259, "share_of_its_oxygens_on_Si": 0.33, "share_of_its_oxygens_on_Hf": 0.63}}, "Si_O_Si_bridges": 45, "oxygens_on_one_Si": 7, "O_O_bonds": 0}, "structure_from_the_learned_potentials": {"cell_angstrom": [10.5, 10.5, 29.0], "elements": "O O O O O Si O Si O O O O Si O Si O Si O Si O O O O Si O Si Si Si O Si O O O Si O Si Si O Si Si O O Si O O Si O Si O O O O O O O Si Si O O O O Si O O O O O O Si O O Si O O O O Hf O Hf Hf Hf Hf O O O O O O O Hf O O O O O O Hf O Hf Hf O O O O O O Hf O O O O Hf O Hf O O O Hf O Hf O O O O Hf O O O O O Hf Hf Hf O O Hf Hf O O Hf O Hf Hf Hf O Ho O O Ge O O O Ho O O O O O Ho Ho Ho Ge Ho O O", "tags": "111010001010100110011111111010010001111111010010001100111010000001000010112111222221212221211121221211112122112121212222221122122212111112112112111111111111111111111", "positions_angstrom": [[4.864, 0.826, 10.617], [2.703, 7.714, 9.83], [5.123, 7.141, 10.822], [7.817, 4.798, 7.913], [9.546, 6.072, 12.28], [1.522, 1.25, 6.162], [5.402, 3.393, 7.656], [4.64, 0.647, 6.293], [6.06, 0.287, 12.771], [2.52, 8.545, 5.342], [4.185, 4.475, 9.719], [1.077, 5.396, 6.643], [4.784, 10.43, 9.267], [9.558, 6.74, 7.874], [8.636, 4.002, 6.757], [9.729, 0.948, 9.479], [3.486, 7.536, 11.29], [3.071, 0.876, 6.048], [10.462, 2.067, 8.515], [4.038, 9.104, 11.855], [2.024, 7.714, 12.26], [7.525, 6.887, 9.602], [3.771, 1.061, 13.11], [9.364, 4.76, 11.428], [0.671, 1.45, 11.618], [0.89, 8.815, 12.674], [4.56, 0.114, 12.064], [1.106, 8.886, 6.059], [5.247, 3.953, 12.127], [4.436, 5.568, 5.661], [0.708, 10.421, 5.599], [0.799, 3.012, 9.57], [4.964, 9.688, 5.66], [10.241, 6.297, 6.455], [1.336, 2.779, 5.556], [7.484, 10.056, 12.514], [3.905, 4.429, 11.308], [5.663, 0.417, 20.109], [6.783, 4.261, 12.709], [10.017, 0.435, 11.032], [3.287, 5.85, 11.797], [9.572, 5.066, 9.862], [2.011, 4.146, 6.189], [0.084, 9.433, 11.345], [1.316, 8.785, 7.686], [4.153, 4.334, 8.141], [2.695, 3.31, 11.527], [5.995, 3.208, 6.132], [0.04, 7.7, 5.677], [4.352, 5.691, 7.282], [0.009, 7.903, 13.683], [8.56, 0.506, 11.766], [7.597, 3.036, 6.026], [9.241, 5.176, 5.787], [3.163, 10.156, 9.229], [1.174, 2.915, 11.125], [6.432, 7.926, 10.303], [9.753, 3.099, 7.498], [7.257, 8.639, 11.622], [5.626, 4.54, 5.267], [3.855, 8.33, 7.581], [4.02, 8.399, 5.951], [4.667, 7.1, 5.215], [5.421, 1.825, 5.528], [1.115, 1.322, 7.707], [5.894, 9.212, 9.419], [2.792, 3.655, 7.542], [5.012, 0.698, 7.877], [2.661, 8.774, 8.603], [3.067, 4.83, 5.147], [6.92, 5.697, 13.4], [8.626, 5.834, 8.842], [6.087, 1.027, 16.262], [9.164, 0.355, 20.203], [2.205, 2.063, 23.852], [5.65, 8.312, 19.866], [4.038, 9.385, 19.86], [5.681, 5.066, 20.059], [7.454, 8.461, 23.425], [2.203, 5.875, 22.33], [0.454, 8.462, 23.428], [0.454, 3.211, 23.427], [7.454, 6.988, 22.037], [7.808, 7.144, 15.526], [0.453, 9.713, 21.843], [0.271, 0.555, 18.227], [0.455, 1.74, 22.037], [5.705, 7.316, 23.851], [0.455, 4.462, 21.844], [2.007, 6.906, 18.395], [9.202, 9.755, 23.798], [3.038, 7.891, 17.043], [3.385, 5.335, 17.97], [9.957, 4.833, 15.089], [9.203, 2.063, 23.851], [9.172, 5.663, 20.214], [3.955, 8.461, 23.428], [7.453, 1.738, 22.037], [5.738, 1.348, 18.171], [5.703, 5.874, 22.329], [9.223, 2.629, 16.709], [1.459, 3.326, 16.97], [7.117, 2.657, 18.753], [0.612, 2.297, 14.543], [2.204, 7.314, 23.853], [2.31, 8.313, 19.787], [5.703, 0.625, 22.326], [9.204, 7.314, 23.852], [2.393, 0.037, 16.101], [2.222, 5.668, 20.206], [3.952, 4.461, 21.846], [0.42, 9.593, 19.689], [7.453, 9.712, 21.841], [3.452, 4.252, 16.191], [3.952, 9.711, 21.844], [9.429, 3.135, 19.636], [2.201, 9.756, 23.801], [2.203, 0.626, 22.328], [0.454, 6.989, 22.038], [9.204, 0.626, 22.326], [5.704, 2.065, 23.852], [5.703, 4.506, 23.803], [7.548, 0.13, 18.117], [2.067, 3.118, 19.723], [7.454, 3.21, 23.428], [3.954, 1.739, 22.038], [4.258, 2.739, 18.362], [3.954, 6.987, 22.041], [7.452, 4.462, 21.844], [2.201, 4.506, 23.804], [7.552, 4.396, 19.627], [9.204, 5.875, 22.328], [7.424, 9.318, 19.728], [0.391, 5.634, 18.228], [4.112, 10.349, 18.011], [2.143, 1.105, 14.403], [3.805, 4.309, 19.652], [9.203, 4.504, 23.8], [2.219, 0.314, 20.135], [9.014, 1.574, 18.429], [5.704, 9.756, 23.8], [0.508, 4.334, 19.761], [9.199, 6.953, 18.53], [3.954, 3.21, 23.428], [1.492, 10.036, 13.468], [7.102, 9.165, 16.129], [7.921, 4.039, 11.541], [5.409, 4.172, 15.805], [0.072, 3.365, 15.833], [0.243, 3.994, 11.939], [3.435, 2.4, 15.371], [7.941, 5.338, 17.928], [5.441, 2.082, 14.558], [7.14, 3.222, 13.892], [5.042, 9.097, 15.533], [7.933, 9.552, 13.974], [0.337, 8.169, 18.145], [9.205, 8.318, 20.071], [2.267, 1.514, 18.15], [8.325, 7.389, 13.475], [7.509, 4.959, 15.669], [3.661, 9.38, 16.479], [1.064, 5.871, 13.47], [2.526, 5.296, 14.891], [7.662, 8.133, 18.045]]}, "structure_after_r2SCAN": {"cell_angstrom": [10.5, 10.5, 29.0], "elements": "O O O O O Si O Si O O O O Si O Si O Si O Si O O O O Si O Si Si Si O Si O O O Si O Si Si O Si Si O O Si O O Si O Si O O O O O O O Si Si O O O O Si O O O O O O Si O O Si O O O O Hf O Hf Hf Hf Hf O O O O O O O Hf O O O O O O Hf O Hf Hf O O O O O O Hf O O O O Hf O Hf O O O Hf O Hf O O O O Hf O O O O O Hf Hf Hf O O Hf Hf O O Hf O Hf Hf Hf O Ho O O Ge O O O Ho O O O O O Ho Ho Ho Ge Ho O O", "tags": "111010001010100110011111111010010001111111010010001100111010000001000010112111222221212221211121221211112122112121212222221122122212111112112112111111111111111111111", "positions_angstrom": [[4.928, 0.822, 10.583], [2.707, 7.694, 9.799], [5.118, 7.119, 10.826], [7.817, 4.798, 7.913], [9.492, 6.322, 12.141], [1.522, 1.25, 6.162], [5.402, 3.393, 7.656], [4.64, 0.647, 6.293], [6.023, 0.257, 12.795], [2.52, 8.545, 5.342], [4.182, 4.492, 9.721], [1.077, 5.396, 6.643], [4.8, 10.407, 9.255], [9.558, 6.74, 7.874], [8.636, 4.002, 6.757], [9.718, 1.012, 9.544], [3.496, 7.585, 11.258], [3.071, 0.876, 6.048], [10.462, 2.067, 8.515], [4.06, 9.122, 11.797], [2.031, 7.819, 12.195], [7.517, 6.87, 9.585], [3.67, 1.125, 12.945], [9.304, 4.928, 11.446], [0.62, 1.585, 11.711], [0.932, 8.917, 12.675], [4.552, 0.136, 12.03], [1.106, 8.886, 6.059], [5.186, 4.095, 12.181], [4.436, 5.568, 5.661], [0.708, 10.421, 5.599], [0.802, 3.034, 9.55], [4.964, 9.688, 5.66], [10.241, 6.297, 6.455], [1.336, 2.779, 5.556], [7.427, 9.969, 12.531], [3.861, 4.502, 11.297], [5.02, 0.757, 19.826], [6.726, 4.418, 12.789], [9.984, 0.5, 11.096], [3.21, 5.909, 11.776], [9.53, 5.018, 9.854], [2.011, 4.146, 6.189], [0.151, 9.544, 11.345], [1.316, 8.785, 7.686], [4.153, 4.334, 8.141], [2.639, 3.394, 11.511], [5.995, 3.208, 6.132], [0.04, 7.7, 5.677], [4.352, 5.691, 7.282], [0.086, 7.988, 13.691], [8.553, 0.464, 11.872], [7.597, 3.036, 6.026], [9.241, 5.176, 5.787], [3.169, 10.153, 9.236], [1.111, 3.04, 11.107], [6.437, 7.907, 10.301], [9.753, 3.099, 7.498], [7.245, 8.633, 11.579], [5.626, 4.54, 5.267], [3.855, 8.33, 7.581], [4.02, 8.399, 5.951], [4.667, 7.1, 5.215], [5.421, 1.825, 5.528], [1.115, 1.322, 7.707], [5.878, 9.165, 9.381], [2.792, 3.655, 7.542], [5.012, 0.698, 7.877], [2.661, 8.774, 8.603], [3.067, 4.83, 5.147], [6.874, 5.827, 13.564], [8.626, 5.834, 8.842], [5.418, 1.189, 15.996], [8.497, 0.714, 19.927], [1.517, 2.4, 23.585], [4.96, 8.626, 19.745], [3.344, 9.666, 19.618], [4.998, 5.313, 19.814], [6.767, 8.798, 23.158], [1.515, 6.211, 22.063], [-0.233, 8.799, 23.161], [-0.233, 3.547, 23.16], [6.767, 7.324, 21.77], [7.961, 7.244, 15.936], [-0.234, 10.049, 21.576], [-0.364, 0.866, 17.935], [-0.233, 2.076, 21.771], [5.018, 7.652, 23.584], [-0.233, 4.799, 21.578], [1.315, 7.236, 18.006], [8.515, 10.092, 23.532], [2.213, 8.376, 16.681], [2.808, 5.713, 17.718], [9.768, 5.111, 14.706], [8.516, 2.4, 23.584], [8.498, 5.994, 19.926], [3.267, 8.797, 23.162], [6.766, 2.075, 21.77], [5.103, 1.65, 17.898], [5.016, 6.211, 22.062], [8.732, 3.181, 16.498], [1.121, 3.56, 16.574], [6.506, 2.954, 18.423], [0.057, 2.346, 14.368], [1.516, 7.651, 23.587], [1.627, 8.61, 19.448], [5.016, 0.962, 22.06], [8.516, 7.65, 23.586], [2.138, 0.667, 15.824], [1.52, 6.006, 19.915], [3.264, 4.797, 21.579], [-0.272, 9.861, 19.384], [6.766, 10.048, 21.575], [3.064, 4.498, 16.004], [3.265, 10.047, 21.577], [8.771, 3.441, 19.425], [1.514, 10.092, 23.535], [1.516, 0.962, 22.061], [-0.233, 7.325, 21.772], [8.517, 0.963, 22.059], [5.016, 2.402, 23.585], [5.016, 4.843, 23.537], [6.958, 0.44, 17.82], [1.353, 3.47, 19.374], [6.766, 3.547, 23.161], [3.267, 2.075, 21.772], [3.613, 3.055, 18.049], [3.266, 7.324, 21.774], [6.764, 4.798, 21.578], [1.514, 4.842, 23.538], [6.894, 4.659, 19.442], [8.517, 6.212, 22.062], [6.726, 9.635, 19.476], [-0.283, 5.917, 17.877], [3.528, 10.61, 17.789], [1.79, 1.474, 14.007], [3.1, 4.652, 19.381], [8.516, 4.841, 23.534], [1.56, 0.625, 19.872], [8.406, 1.902, 18.202], [5.017, 10.093, 23.534], [-0.201, 4.736, 19.501], [8.429, 7.272, 17.997], [3.267, 3.547, 23.162], [1.546, 10.106, 13.49], [6.55, 9.497, 15.966], [7.868, 4.21, 11.644], [5.057, 4.254, 15.726], [-0.32, 3.614, 15.522], [0.2, 4.139, 11.911], [2.971, 3.0, 14.596], [7.195, 5.583, 17.763], [5.042, 2.385, 14.309], [6.956, 3.32, 13.944], [4.54, 9.189, 15.407], [7.798, 9.409, 14.004], [-0.353, 8.487, 17.822], [8.5, 8.668, 19.667], [1.644, 1.804, 17.942], [8.525, 7.307, 13.879], [7.169, 4.883, 15.721], [3.124, 9.736, 16.192], [1.101, 6.016, 13.24], [2.353, 5.776, 14.84], [6.767, 8.436, 17.821]]}, "notes_on_the_results": {"known_limit": "Where our DFT code holds a lanthanide's 4f shell in the core, it uses pslibrary's PAW files with an added f projector. That projector was set by agreement with VASP, so a repeat in VASP isn't wholly independent. "}, "run_times": ["melt and quench of 2 cells with the learned potential PET-MAD, 64 runs (165 atoms): 2,125 to 6,753 s each on 4 vCPUs (AMD EPYC, Intel Xeon).", "r²SCAN relaxation in our DFT code, 128 runs (165 atoms): 125 to 867 s each on 16 vCPUs (AMD EPYC, Intel Xeon).", "HSE06 single point in our DFT code, 4 runs (165 atoms): 452 to 1,089 s each on 16 vCPUs (AMD EPYC, Intel Xeon)."]}